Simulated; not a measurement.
{"formula": "NaTaO3", "space_group": "Cmcm", "property": "refractive index and optical absorption", "method": {"name": "r²SCAN by independent particles, moved to HSE06's gap, without excitons, local fields, phonons or spin–orbit coupling", "program": "dft", "known_error": "In our tests on 54 crystals with direct gaps over 1.2 eV, it missed the refractive index measured below the gap by 3% on average, while Abbe numbers were about a quarter too high, and absorption near the edge was often only half the measured."}, "notes": ["The onsets share the error of HSE06's gap. In our tests on 25 oxides of early transition metals to which it gave 2 to 4 eV, HSE06 missed the measured gap, mostly an edge of absorption, by 0.4 eV on average, and was usually too wide.", "Coordinates of k are in the reciprocal axes of the conventional cell.", "The remaining notes are on the crystal's structure and ground state.", "The gap in r²SCAN is typically 20 to 30% too narrow, by our tests.", "With spin–orbit coupling a gap in r²SCAN is usually too narrow, so it needn't be nearer the real one than the gap without."], "caution": "Some of these results are doubtful; see the notes after them.", "values": {"refractive_index_at_long_wavelengths": 2.07, "electronic_permittivity": 4.3, "refractive_index_at_589_nm": 2.14, "refractive_index_at_589_nm_by_polarisation": {"along a": 2.14, "along b": 2.14, "along c": 2.13}, "birefringence_at_long_wavelengths": 0.003, "birefringence_at_589_nm": 0.003, "abbe_number": 24, "onset_of_direct_absorption_at_1_per_μm_eV": 4.53, "onset_above_band_gap_eV": 0.62, "onset_of_direct_absorption_at_10_per_μm_eV": 4.75, "direct_absorption_at_589_nm_per_μm": 0, "efficiency_of_an_ideal_solar_cell_0.5_μm_thick_by_direct_absorption_percent": 0.0}, "structure": {"cell": {"a": 7.722, "b": 7.804, "c": 7.815}, "sites": [["Na", "4c", 0, 0.0034, 0.25], ["Na", "4c", 0, 0.5114, 0.25], ["Ta", "8d", 0.25, 0.25, 0], ["O", "8e", 0.2067, 0, 0], ["O", "8f", 0, 0.2915, 0.0392], ["O", "8g", 0.2097, 0.7436, 0.25]], "relaxed_in": "r²SCAN", "starting_structure": "a calculated one from the Materials Project"}, "ground_state": {"method": "r²SCAN", "program": "dft", "energy_above_hull_meV_per_atom": 0, "magnetic_order": "none"}, "notes_on_the_results": {"notes": ["Every transition is moved up by 0.97 eV, which makes the least direct gap 3.93 eV, as in HSE06. That is also its band gap, to within 0.02 eV.", "The transition across r²SCAN's least direct gap, at a point near k = (0.21, 0, 0), is forbidden or nearly so: its Kane energy 2|p|²/m is under 0.01 eV. The first transition at that point whose mean Kane energy is 1 eV or more lies 0.73 eV higher.", "Direct absorption that is under 1 per μm, but can still matter in a thick piece, begins at the least direct gap of 3.93 eV.", "Some polarisation reaches 1 per μm at 4.43 eV, and at 4.62 eV all of them do, a spread of 0.19 eV. By axis, it is first reached at 4.62 eV along a, 4.43 eV along b and 4.51 eV along c.", "Up to 11 eV, the mean ε₂, smoothed, has a peak of 6.3 at 7.5 eV.", "Spin–orbit coupling, which is left out, narrows the least direct gap by 0.08 eV, and may move the onsets by as much."]}, "run_times": {"this_property": ["HSE06 single point with band energies (20 atoms, 45 k-points, bands at 8 k-points): 25 s on 16 vCPUs (AMD EPYC).", "r²SCAN single point with independent-particle optics, 2 runs (20 atoms, 72 k-points): 12 s (1 k-point for the optics, 50 empty bands) and 7.3 min (74 empty bands) on 4 vCPUs (AMD EPYC).", "Together these used 37 vCPU-minutes."]}}